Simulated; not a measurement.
{"formula": "C12H15ClN2O5", "space_group": "P-1", "property": "relaxed structure and formation energy", "method": {"name": "r²SCAN+rVV10", "program": "dft", "known_error": "On molecular and organic crystals with hydrogen in our tests, none with a Hubbard U, it put 14 formation energies 0.1 eV per atom below their measured enthalpies, and made volumes 5% too small, on average. Its competing phases and elements may have used any of our builds. Put on one zero, their energies agreed within 0.13 meV per atom in nine of ten, but about one magnetic run in fifty ended in another state."}, "notes": ["The hull is built from a list of measured and predicted phases of these elements, in the same method. Most of those were relaxed by a learned potential and then loosely by DFT, which in a few left the potential's cell as it was.", "The formation energy leaves out zero-point energy, which matters with so much hydrogen, and in our tests those of compounds rich in N–H bonds lay 0.06 to 0.19 eV per atom below their measured enthalpies.", "The cohesive energy is relative to free atoms, and not to free molecules.", "An organic compound can lie far above the hull and still keep, since its bonds change only over high barriers.", "The groups are judged by their atoms' distances, and leave out bonds to metals.", "A label such as C1 counts that element's sites, in the structure's order.", "The formation energy is relative to graphite, H₂ molecules, O₂ molecules, N₂ molecules and Cl₂ molecules.", "Our list of phases has no other structure of this formula, so none was compared.", "In a crystal of molecules, the gap in r²SCAN+rVV10 was typically 35 to 45% narrower than by G₀W₀ in our tests."], "values": {"formation_energy_eV_per_atom": -0.421, "energy_above_hull_meV_per_atom": 182, "cohesive_energy_eV_per_atom": 4.78, "band_gap_eV": 3.54, "gap_is_direct": true, "least_direct_gap_eV": 3.54, "density_g_per_cm3": 1.55, "volume_Å3_per_atom": 9.28, "magnetic_order": "none", "covalent_groups_of_non_metals_per_formula_unit": {"C7H4ClO3": 1, "C5H7N2": 1, "H2O": 2}, "dimensions_of_bonding": 0, "is_polar": false, "nearest_neighbours_Å": {"H–O": 0.97, "H–N": 1.01, "C–H": 1.08, "C–O": 1.26, "C–N": 1.33, "C–C": 1.36, "C–Cl": 1.73}, "neighbours": {"C1, C3, C6, C9 and C11": "1 H at 1.08 Å and 2 C at 1.36 to 1.42 Å (C–C–C 120 to 121°)", "C2": "1 O at 1.33 Å and 2 C at 1.40 and 1.41 Å", "C4": "2 C at 1.38 and 1.41 Å (121° apart) and 1 Cl at 1.73 Å", "C5": "3 C (2 at 1.40 and 1 at 1.49 Å)", "C7": "2 O at 1.26 and 1.27 Å (123° apart) and 1 C at 1.49 Å", "C8 and C12": "1 H at 1.08 Å, 1 N at 1.35 Å and 1 C at 1.36 Å (N–C–C 121°)", "C10": "1 N at 1.33 Å and 2 C at 1.42 Å", "H1, H3, H6, H7, H9, H13 and H14": "1 C at 1.08 Å", "H2, H4 and H10": "1 O at 0.98 to 1.01 Å, facing 1 O at 1.54 to 1.71 Å (O–H···O 168 to 177°)", "H5 and H15": "1 O at 0.97 to 0.98 Å, facing 1 O at 1.76 to 1.80 Å (O–H···O 163 to 165°)", "H8, H11 and H12": "1 N at 1.01 to 1.04 Å, facing 1 O at 1.77 to 1.92 Å (N–H···O 169 to 172°)", "O1 and O5": "2 H at 0.97 to 0.99 Å (102 to 106° apart)", "O2": "1 H at 1.01 Å and 1 C at 1.33 Å", "O3 and O4": "1 C at 1.26 to 1.27 Å", "N1": "2 H at 1.01 and 1.02 Å (118° apart) and 1 C at 1.33 Å", "N2": "1 H at 1.04 Å and 2 C at 1.35 Å (C–N–C 121°)", "Cl": "1 C at 1.73 Å"}, "lowest_mixture_of_other_formulas": [{"formula": "C", "share_of_atoms": 0.329}, {"formula": "H2O", "space_group": "R-3", "share_of_atoms": 0.257, "formation_energy_eV_per_atom": -1.067, "structure_is_from": "the Materials Project"}, {"formula": "(NH4)2CO3·H2O", "space_group": "Pnma", "share_of_atoms": 0.243, "formation_energy_eV_per_atom": -0.855, "structure_is_from": "OQMD"}, {"formula": "NH4Cl", "space_group": "P-43m", "share_of_atoms": 0.171, "formation_energy_eV_per_atom": -0.706, "structure_is_from": "the Materials Project"}], "energy_above_that_mixture_meV_per_atom": 182}, "structure": {"cell": {"a": 7.953, "b": 8.529, "c": 9.847, "alpha": 89.58, "beta": 81.57, "gamma": 100.43}, "sites": [["C", "2i", 0.0236, 0.1508, 0.2949], ["C", "2i", 0.0599, 0.5889, 0.6918], ["C", "2i", 0.0289, 0.4476, 0.1748], ["C", "2i", 0.0581, 0.7391, 0.6329], ["C", "2i", 0.1058, 0.1858, 0.1599], ["C", "2i", 0.1089, 0.3365, 0.102], ["C", "2i", 0.1874, 0.0639, 0.0811], ["C", "2i", 0.3695, 0.7041, 0.8886], ["C", "2i", 0.4465, 0.2376, 0.3716], ["C", "2i", 0.4591, 0.3889, 0.306], ["C", "2i", 0.4454, 0.586, 0.8284], ["C", "2i", 0.5241, 0.1241, 0.3047], ["H", "2i", 0.0224, 0.0366, 0.3437], ["H", "2i", 0.022, 0.1669, 0.777], ["H", "2i", 0.0309, 0.5642, 0.1294], ["H", "2i", 0.1422, 0.3869, 0.6777], ["H", "2i", 0.2018, 0.1993, 0.8205], ["H", "2i", 0.1737, 0.3657, -0.002], ["H", "2i", 0.2956, 0.6916, 0.9905], ["H", "2i", 0.31, 0.4878, 0.4579], ["H", "2i", 0.3742, 0.2116, 0.4739], ["H", "2i", 0.3355, 0.8346, 0.1722], ["H", "2i", 0.3311, 0.9363, 0.8741], ["H", "2i", 0.3929, 0.6079, 0.3106], ["H", "2i", 0.4342, 0.473, 0.8828], ["H", "2i", 0.516, 0.0056, 0.3479], ["H", "2i", 0.4742, 0.1869, 0.8736], ["O", "2i", 0.1414, 0.2228, 0.7453], ["O", "2i", 0.1461, 0.488, 0.6215], ["O", "2i", 0.1723, 0.9264, 0.1352], ["O", "2i", 0.2685, 0.102, 0.9607], ["O", "2i", 0.4251, 0.7785, 0.1959], ["N", "2i", 0.3869, 0.5044, 0.3655], ["N", "2i", 0.3855, 0.847, 0.8233], ["Cl", "2i", 0.1668, 0.7894, 0.4681]], "relaxed_in": "r²SCAN+rVV10", "before_relaxation": {"source": "a measured one from the Crystallography Open Database", "space_group": "P-1", "cell": {"a": 7.96, "b": 9.214, "c": 10.101, "alpha": 83.02, "beta": 78.55, "gamma": 88.15}, "sites": [["C", "2i", 0.0145, 0.1461, 0.2765], ["C", "2i", 0.0443, 0.5993, 0.7044], ["C", "2i", 0.0511, 0.4332, 0.1657], ["C", "2i", 0.0606, 0.745, 0.6504], ["C", "2i", 0.1083, 0.177, 0.1464], ["C", "2i", 0.1251, 0.3222, 0.0927], ["C", "2i", 0.1919, 0.0555, 0.0686], ["C", "2i", 0.3764, 0.7297, 0.8731], ["C", "2i", 0.4102, 0.2295, 0.374], ["C", "2i", 0.4434, 0.374, 0.3126], ["C", "2i", 0.4445, 0.6115, 0.815], ["C", "2i", 0.4802, 0.1163, 0.3097], ["H", "2i", 0.0019, 0.0494, 0.3155], ["H", "2i", 0.022, 0.181, 0.778], ["H", "2i", 0.0655, 0.5301, 0.1274], ["H", "2i", 0.113, 0.414, 0.673], ["H", "2i", 0.16, 0.212, 0.811], ["H", "2i", 0.1879, 0.3459, 0.0051], ["H", "2i", 0.3028, 0.7176, 0.9575], ["H", "2i", 0.313, 0.472, 0.44], ["H", "2i", 0.3395, 0.2125, 0.4594], ["H", "2i", 0.365, 0.807, 0.169], ["H", "2i", 0.373, 0.94, 0.852], ["H", "2i", 0.403, 0.591, 0.315], ["H", "2i", 0.417, 0.5186, 0.8599], ["H", "2i", 0.4539, 0.0215, 0.3502], ["H", "2i", 0.466, 0.206, 0.844], ["O", "2i", 0.1079, 0.2265, 0.7437], ["O", "2i", 0.125, 0.4964, 0.6302], ["O", "2i", 0.1801, 0.9278, 0.125], ["O", "2i", 0.2706, 0.0916, 0.9484], ["O", "2i", 0.4454, 0.7595, 0.1973], ["N", "2i", 0.3779, 0.4897, 0.3687], ["N", "2i", 0.4138, 0.8638, 0.8105], ["Cl", "2i", 0.1792, 0.7892, 0.4865]]}}, "measured": ["The calculation began from the structure of COD 4509270 (Sarma et al., Crystal Growth & Design, 2009, doi:10.1021/cg801145c)."], "notes_on_the_results": {"notes": ["DFT reaches this structure both by itself and after a learned potential has taken the relaxation's first steps. No distortion of lower symmetry was looked for, except any that an order of spins or orbitals brings, so the crystal may be unstable against one.", "Its volume ends 10% smaller and its cell's b ends 7% shorter than in the measured structure from which it began. The calculation leaves out thermal and zero-point expansion.", "The strongest bonds, judged by their lengths, form separate C₇H₄O₃Cl, C₅H₇N₂ and H₂O groups, and the shortest contact between those is H–O at 1.54 Å. Between atoms other than H it is O–O at 2.55 Å.", "No moments survive from a start with parallel spins.", "The band gap is direct, at the zone-boundary point k = (0, 0, 0.5). Here k is in the reciprocal axes of the conventional cell."]}, "run_times": {"relaxation_and_ground_state": ["The learned potential PET-MAD, first guess at the structure, which DFT may not use (70 atoms): 49 s on 4 vCPUs (AMD EPYC).", "r²SCAN+rVV10 single point, 2 runs (70 atoms, 18 k-points, spin-polarised): 16 to 20 s each on 16 vCPUs (AMD EPYC).", "r²SCAN+rVV10 relaxation, 5 runs (70 atoms): from 11 s (18 k-points, 2 steps) to 82 s (18 k-points, 16 steps) on 16 vCPUs, summing to 3.0 min.", "r²SCAN+rVV10 single point with band energies, 2 runs (70 atoms, 18 k-points): 18 s (bands at 38 k-points) and 36 s (bands at 96 k-points) on 16 vCPUs (AMD EPYC).", "Together these used 75 vCPU-minutes."]}}